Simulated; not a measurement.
{"formula": "Ca2MgBi2", "space_group": "Cmc2_1", "property": "Seebeck coefficient against doping and temperature", "of": {"carriers": "holes"}, "method": {"name": "Boltzmann equation at a constant relaxation time, on r²SCAN's bands with spin–orbit coupling and without rVV10", "program": "The DFT code and BoltzTraP2 26.3.1", "known_error": "In our tests on 18 doped crystals with gaps under 1 eV in r²SCAN, it missed 76 measured coefficients by 24 μV/K in the median, and nine in ten by under 100. Our checks add no k-points between the lines that a note describes, so a value can occasionally be off by several times what they show, above all where many bands cross near an edge, as in a supercell."}, "notes": ["Each mass is that of one parabolic band with as many holes and the same conductivity or Seebeck coefficient. Those are of the holes alone, and count the undoped crystal's own among them.", "The values without an axis are for grains of all orientations side by side.", "While one sign of carrier conducts, the coefficient depends on how the relaxation time changes with energy, and not on its length. The second set of values has scattering in proportion to the density of states, which in doped crystals missed measurements by more, nearly always falling short, and sometimes had the wrong sign.", "Doping only moves the Fermi level in the static crystal's bands, which is crude at 10²¹ per cm³. Phonon drag and polarons are left out, and whether the crystal can be so doped or so heated isn't calculated.", "The remaining notes are on the crystal's structure and ground state.", "The ground state's two gaps alone don't show whether spin–orbit coupling has inverted the bands.", "Without spin–orbit coupling, the gap in r²SCAN+rVV10 of a compound of Pb, Bi or Po can be far wider than the real one, as it is in PbTe and Bi₂Te₃.", "With spin–orbit coupling a gap in r²SCAN+rVV10 is usually too narrow, unless the bands are inverted, so it needn't be nearer the real one than the gap without."], "caution": "Some of these results are doubtful; see the notes after them.", "values": {"net_doping_per_cm3": [1e+18, 1e+19, 1e+20, 1e+21], "seebeck_coefficient_microvolt_per_K": {"300 K": [253, 116, 49, null], "600 K": [39, 166, 96, null], "900 K": [-8, 78, 135, null]}, "seebeck_coefficient_with_scattering_by_density_of_states_microvolt_per_K": {"300 K": [213, 59, 4, null], "600 K": [111, 108, 18, null], "900 K": [50, 76, 40, null]}, "seebeck_coefficient_by_axis_microvolt_per_K": {"a": {"300 K": [164, 142, 68, null], "600 K": [-197, 100, 123, null], "900 K": [-178, -86, 157, null]}, "b": {"300 K": [null, 118, 54, null], "600 K": [159, 192, 102, null], "900 K": [116, 167, 142, null]}, "c": {"300 K": [266, 109, 36, null], "600 K": [195, 178, 77, null], "900 K": [148, 171, 117, null]}}, "conductivity_over_relaxation_time_1e18_per_ohm_m_s": {"300 K": [0.16, 1.3, 6.9, null], "600 K": [0.61, 1.1, 6.8, null], "900 K": [1.6, 1.8, 6.5, null]}, "conductivity_over_relaxation_time_by_axis_1e18_per_ohm_m_s": {"a": {"300 K": [0.068, 0.55, 5.2, null], "600 K": [0.69, 0.71, 5.2, null], "900 K": [2.2, 1.9, 5.3, null]}, "b": {"300 K": [null, 1.1, 6.3, null], "600 K": [0.4, 0.95, 6.2, null], "900 K": [1.0, 1.3, 5.9, null]}, "c": {"300 K": [0.29, 2.2, 9.4, null], "600 K": [0.73, 1.8, 9.0, null], "900 K": [1.6, 2.1, 8.3, null]}}, "undoped_seebeck_coefficient_microvolt_per_K": {"300 K": 60, "600 K": -1, "900 K": -19}, "undoped_seebeck_coefficient_with_scattering_by_density_of_states_microvolt_per_K": {"300 K": 222, "600 K": 97, "900 K": 46}, "undoped_seebeck_coefficient_by_axis_microvolt_per_K": {"a": {"300 K": -318, "600 K": -228, "900 K": -186}, "b": {"300 K": null, "600 K": 134, "900 K": 108}, "c": {"300 K": 297, "600 K": 184, "900 K": 143}}, "undoped_conductivity_over_relaxation_time_1e18_per_ohm_m_s": {"300 K": 0.058, "600 K": 0.59, "900 K": 1.6}, "undoped_conductivity_over_relaxation_time_by_axis_1e18_per_ohm_m_s": {"a": {"300 K": 0.062, "600 K": 0.75, "900 K": 2.3}, "b": {"300 K": null, "600 K": 0.37, "900 K": 1.0}, "c": {"300 K": 0.074, "600 K": 0.65, "900 K": 1.6}}, "undoped_carriers_of_each_sign_per_cm3": {"300 K": 2.4e+17, "600 K": 3e+18, "900 K": 1e+19}, "fermi_level_below_the_valence_band_top_eV": {"300 K": [-0.02, 0.07, 0.25, null], "600 K": [-0.04, 0.03, 0.23, null], "900 K": [-0.04, 0.0, 0.2, null]}, "conductivity_mass_in_electron_masses": {"300 K": [0.19, 0.22, 0.41, null], "600 K": [0.26, 0.28, 0.42, null], "900 K": [0.34, 0.34, 0.44, null]}, "seebeck_mass_in_electron_masses": {"300 K": [0.19, 0.2, 0.36, null], "600 K": [0.23, 0.24, 0.37, null], "900 K": [0.29, 0.3, 0.4, null]}, "highest_power_factor_over_relaxation_time_1e10_W_per_m_K2_s": {"300 K": 2.1, "600 K": 7.3, "900 K": 14}, "doping_at_that_power_factor_per_cm3": {"300 K": 2e+20, "600 K": 3e+20, "900 K": 3e+20}, "seebeck_coefficient_at_that_power_factor_microvolt_per_K": {"300 K": 42, "600 K": 72, "900 K": 96}, "with_a_coefficient_of_at_least_100_microvolt_per_K": {"highest_power_factor_over_relaxation_time_1e10_W_per_m_K2_s": {"300 K": 1.8, "600 K": 6.1, "900 K": 14}, "doping_at_that_power_factor_per_cm3": {"300 K": 7e+18, "600 K": 9e+19, "900 K": 3e+20}, "seebeck_coefficient_at_that_power_factor_microvolt_per_K": {"300 K": 141, "600 K": 100, "900 K": 100}}, "gap_of_these_bands_eV": 0.15}, "structure": {"cell": {"a": 4.726, "b": 17.624, "c": 7.444}, "sites": [["Ca", "4a", 0, 0.023, 0], ["Ca", "4a", 0, 0.1982, 0.3198], ["Mg", "4a", 0, 0.401, 0.1697], ["Bi", "4a", 0, 0.178, 0.7752], ["Bi", "4a", 0, 0.433, 0.7798]], "relaxed_in": "r²SCAN+rVV10", "starting_structure": "a calculated one from the Open Quantum Materials Database"}, "ground_state": {"method": "r²SCAN+rVV10", "program": "dft", "energy_above_hull_meV_per_atom": 0, "magnetic_order": "none"}, "notes_on_the_results": {"notes": ["The undoped crystal's own electrons and holes change the coefficient by 10 μV/K or more up to 10¹⁸ per cm³ at 300 K, up to 10¹⁹ at 600 K and up to 10¹⁹ at 900 K, and the second set's often at heavier doping and lower temperature too. Those values, of which some even have their sign reversed, hang on the gap, and on giving electrons and holes the same relaxation time. r²SCAN usually makes a gap too narrow. HSE06 gives these bands a gap of 0.20 eV.", "The bands have a gap of 0.15 eV, against a gap of 0.62 eV without spin–orbit coupling.", "Within 0.3 eV of their top, the valence bands have maxima at Γ (one valley) and at Γ (one valley, 0.24 eV lower).", "The sums count the calculated bands' states within 1.2 eV of the band edges, with BoltzTraP2's limit on the Fermi function's argument (fd._FD_XMAX) set to 60. For the second set, our script finds the mean squared velocity at each energy in bins of 0.005 meV, on up to eight randomly shifted k-meshes.", "BoltzTraP2 interpolated the bands from 391 k-points that symmetry leaves distinct, and misses further points near the edges by about 1 meV. The crystal's lattice planes lie up to 8.8 Å apart, so each k-point near a band edge was put on a line of 16 across the zone, at right angles to those planes. As a check, the sums were repeated with lines of half as many, and with a Fourier series that is smoother from one line to the next, and on a coarser mesh of the interpolated bands, each time with other random shifts. That changes the given tables of Seebeck coefficients and conductivities by 5% or less, with a coefficient's size taken as at least 86 μV/K and at most 500. Any that it changes by over 5%, or doesn't give, is null, as is an axis's coefficient wherever its conductivity is. So is any mass or power factor that rests on one, or itself changes by over 10%, or whose best doping isn't settled.", "The undoped values hang on the gap, and the coefficient above all on the assumption that electrons and holes have the same relaxation time. At 600 and 900 K the two sets disagree even in its sign, so the bands alone don't settle it.", "A Seebeck coefficient is also null where the Fermi level would lie over 0.5 eV beyond the gap, which wasn't calculated.", "The highest power factor is sought among the dopings of 10¹⁷ to 10²¹ per cm³ that give the coefficient the carriers' own sign, and leave the Fermi level within 0.5 eV of the gap. At 300, 600 and 900 K its coefficient is under 100 μV/K in size, so the carriers' own conduction of heat would leave a poor thermoelectric."]}, "run_times": {"this_property": ["r²SCAN single point, 2 runs (10 atoms): 10 s (36 k-points) and 19 s (144 k-points) on 4 vCPUs (AMD EPYC).", "r²SCAN single point with band energies (10 atoms, 120 k-points, bands at 102 k-points): 20 s on 16 vCPUs (AMD EPYC).", "r²SCAN single point with band energies, 2 runs (10 atoms, 120 k-points): 25 s (bands at 14 k-points) and 26 s (bands at 24 k-points) on 4 vCPUs (AMD EPYC).", "r²SCAN+SOC single point with band energies, 4 runs (10 atoms, 60 k-points): from 18 s (bands at 19 k-points) to 41 s (bands at 65 k-points) on 16 vCPUs (AMD EPYC), summing to 2.0 min.", "r²SCAN+SOC single point with band energies, 2 runs (10 atoms, 60 k-points): 6.8 min (bands at 141 k-points) and 6.9 min (bands at 142 k-points) on 16 vCPUs (Intel Xeon).", "BoltzTraP2, band interpolation and Boltzmann transport, 4 runs (10 atoms, 12 bands): from 18 s to 41 s (both of those: 391 irreducible k-points) on 4 vCPUs (AMD EPYC), summing to 2.0 min.", "BoltzTraP2, band interpolation and search for valleys (10 atoms, 12 bands, 114 irreducible k-points): 6 s on 4 vCPUs (AMD EPYC).", "Together these used 4.5 vCPU-hours."]}}